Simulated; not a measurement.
{"formula": "BaCaZnSe3", "space_group": "Cmcm", "property": "effective masses", "method": {"name": "r²SCAN+rVV10 without spin–orbit coupling or phonons, as the bare bands' conductivity masses, averaged over each edge's carriers at 300 K", "program": "The DFT code and BoltzTraP2 26.3.1", "known_error": "In our tests against HSE06 with spin–orbit coupling, r²SCAN's mean masses were 8% off for the electrons of 12 semiconductors and 13% off for the holes of nine, which were mostly too light."}, "notes": ["A carrier's mass is the harmonic mean over directions.", "The distance to the next band is the least at one k-point, among the states within 0.1 eV of the edge.", "Coordinates of k are in the reciprocal axes of the conventional cell.", "The remaining notes are on the crystal's structure and ground state.", "The gap in r²SCAN+rVV10 is typically 20 to 30% too narrow, by our tests."], "structure": {"cell": {"a": 4.223, "b": 14.039, "c": 10.925}, "sites": [["Ba", "4c", 0, 0.2533, 0.25], ["Ca", "4a", 0, 0, 0], ["Zn", "4c", 0, 0.5368, 0.25], ["Se", "4c", 0, 0.9331, 0.25], ["Se", "8f", 0, 0.3629, 0.5689]], "relaxed_in": "r²SCAN+rVV10", "starting_structure": "a calculated one from the Open Quantum Materials Database"}, "values": {"electron_mass_mₑ": 0.44, "electron_masses_by_direction_mₑ": {"along a": 0.25, "along b": 0.63, "along c": 0.83}, "electron_density_of_states_mass_mₑ": 0.5, "effective_density_of_conduction_states_at_300_K_per_cm3": 8.8e+18, "conduction_bottom_at": "zone-boundary point k = (0, 1, 0)", "distance_to_the_next_conduction_band_eV": 0.3, "hole_mass_mₑ": 0.84, "hole_masses_by_direction_mₑ": {"along a": 0.54, "along b": 1.1, "along c": 1.3}, "hole_density_of_states_mass_mₑ": 1.0, "effective_density_of_valence_states_at_300_K_per_cm3": 2.6e+19, "valence_top_at": "Γ", "distance_to_the_next_valence_band_eV": 0.0}, "ground_state": {"method": "r²SCAN+rVV10", "program": "dft", "energy_above_hull_meV_per_atom": 16, "magnetic_order": "none"}, "run_times": {"this_property": ["r²SCAN+rVV10 single point with band energies, 6 runs (12 atoms, 48 k-points): from 10 s (bands at 42 k-points) to 25 s (bands at 320 k-points) on 16 vCPUs (AMD EPYC), summing to 1.8 min.", "BoltzTraP2, band interpolation and Boltzmann transport (12 atoms, 6 bands, 622 irreducible k-points): 14 s on 4 vCPUs (AMD EPYC).", "Together these used 30 vCPU-minutes."]}}